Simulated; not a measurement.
{"material": "amorphous Sb₁₉As₁₂Te₃₈Se₃₁", "nominal_atomic_percent": {"As": 12.0, "Sb": 19.0, "Se": 31.0, "Te": 38.0}, "how_its_cells_were_made": "A learned potential (a NEP) cooled 6 melts of about 100 atoms (starting temperature 1200 K) at 0.7 K/ps, under 0.3 GPa, and another, PET-MAD, annealed them. VASP, in r²SCAN+rVV10 without spin, then relaxed each glass's atoms and volume at 0 K. The melts were cooled under a load, which was chosen to bring six trial glasses near their measured densities. So fast a quench leaves more disorder than a real glass has, and the composition may really crystallise or unmix.", "cells": 6, "density": {"method": "The volume that VASP's r²SCAN+rVV10 gave after the learned potential's quench.", "known_error": "It was about 4% under the measured density in 32 chalcogenide glasses and films.", "g_per_cm3": 5.34}, "thermal_conductivity": {"method": "Calculated by the harmonic theory of Allen and Feldman, in r²SCAN+rVV10 without spin, by our plane-wave PAW DFT code. That relaxed each cell's atoms again at its volume, to 0.003 eV/Å, and found its force constants by perturbation theory, at 300 eV and Γ. They were interpolated to 4×4×4 wavevectors, with the long-ranged forces of the Born charges. Those forces are left out in cells 1, 2 and 6, where the filled and empty levels at that k-point, which may be a defect's, lie within 0.5 eV, and the levels there are smeared by 0.05 eV. A mode's diffusivity sums its couplings to the others by the heat flux, and we gave that sum's delta function a Gaussian's standard deviation of 0.29 to 0.31 meV, which is four spacings of the lower half of the modes. The modes have Bose–Einstein statistics, and the structure is frozen at every temperature. Anharmonicity, the long free paths of sound waves, any electrons' heat and a film's interfaces are left out.", "known_error": "It usually reads low, and it failed its check on changes. For about 35 chalcogenide glasses and films at room temperature, it gave a median of about 0.75 of the measured value, and 0.6 to 1.15 for eight in ten. Most bulk selenides read about 0.7, as did Ge₂Sb₂Te₅, the best-measured film, while one laboratory's films and two Te-rich glasses mostly read high. It followed the changes among bulk Ge–Ga–Se glasses, but among like tellurides it did worse than assuming none. Other temperatures are unchecked, and many such glasses soften or crystallise below 600 K.", "numerical_tests": "In tests on about ten chalcogenide cells, another k-point moved the value at 300 K by up to 4%, and the recommended 500 eV by about 1% at most. Leaving out the Born charges' forces lowered it by 2 to 6%. VASP's force constants, with our own sum, gave 7% more in one cell. Twice the atoms moved GeSe₂'s by −1 ± 3%.", "cautions": ["Some of these results are doubtful; see the notes after them."], "at_300_k_w_per_m_k": 0.145, "its_standard_error_over_the_cells": 0.002, "by_cell_at_300_k_w_per_m_k": {"1": 0.149, "2": 0.137, "3": 0.146, "4": 0.145, "5": 0.149, "6": 0.141}, "thermal_diffusivity_at_300_k_mm2_per_s": 0.118, "by_temperature_w_per_m_k": {"100 K": 0.135, "150 K": 0.141, "200 K": 0.143, "250 K": 0.144, "300 K": 0.145, "400 K": 0.145, "500 K": 0.145, "600 K": 0.146}, "notes_on_the_results": {"cautions": ["In cells 1, 2 and 6, some interpolated modes away from Γ are imaginary, and are left out.", "Cell 6: It had an imaginary mode of 0.6 cm⁻¹ at Γ, and was pushed along that and relaxed again.", "Cell 6: It had an imaginary mode of 8.2 cm⁻¹ at Γ, and was pushed along that and relaxed again."]}}, "minimum_thermal_conductivity": {"method": "Cahill and Pohl's formula, for comparison, with the speeds of sound from Voigt's averages of VASP's r²SCAN+rVV10 elastic constants. For those a learned potential proposed how the ions follow a strain.", "known_error": "It reads high. For about 35 chalcogenides, the value at 300 K was a median 1.3 times the measured one, and 1.1 to 2.1 for eight in ten. Such cells' Young's moduli average about 14% under the measured ones, so the speeds are probably a little low.", "longitudinal_and_transverse_speeds_km_per_s": [2.16, 1.14], "at_300_k_w_per_m_k": 0.24, "at_high_temperature_w_per_m_k": 0.24}, "thermodynamics": {"method": "Our harmonic sums over the same r²SCAN+rVV10 modes of our DFT code, at constant volume.", "known_error": "They weren't checked against measurements. They leave out anharmonicity, expansion, the glass transition and the configurational entropy.", "heat_capacity_j_per_g_k": {"100 K": 0.188, "150 K": 0.212, "200 K": 0.222, "250 K": 0.227, "300 K": 0.23, "400 K": 0.233, "500 K": 0.235, "600 K": 0.235}, "vibrational_entropy_at_300_k_j_per_k_and_mole_of_atoms": 47.3, "zero_point_energy_mev_per_atom": 20.2}, "vibrations": {"method": "Our sums over the same harmonic r²SCAN+rVV10 modes and Allen–Feldman diffusivities of our DFT code, with the cells pooled. A participation ratio is 1 where all atoms share a mode's energy equally.", "known_error": "They weren't checked against measurements. In four cells of various glasses, VASP's wavenumbers agreed within about 5 cm⁻¹ (root mean square). So small a cell describes the lowest band poorly, and overstates a localised mode's participation ratio.", "columns": ["per cent of the modes", "their mean diffusivity in mm²/s", "per cent of the conductivity at 300 K", "their mean participation ratio at Γ", "per cent of the infrared intensity at Γ, by the Born charges of cells 3, 4 and 5"], "by_wavenumber_per_cm": {"0 to 20": [3.7, 0.452, 14.7, 0.41, 1.4], "20 to 40": [11.8, 0.263, 27.2, 0.49, 4.5], "40 to 60": [14.2, 0.18, 22.3, 0.47, 5.9], "60 to 80": [13.5, 0.13, 15.3, 0.43, 9.6], "80 to 100": [11.2, 0.09, 8.7, 0.37, 11.3], "100 to 120": [7.3, 0.061, 3.8, 0.23, 11.2], "120 to 140": [5.6, 0.042, 2.0, 0.16, 11.4], "140 to 160": [6.8, 0.035, 2.0, 0.14, 11.1], "160 to 180": [7.0, 0.028, 1.6, 0.13, 11.4], "180 to 200": [6.6, 0.025, 1.4, 0.12, 10.7], "200 to 220": [5.7, 0.016, 0.7, 0.08, 5.6], "220 to 240": [3.3, 0.006, 0.2, 0.06, 3.4], "240 to 260": [2.4, 0.004, 0.1, 0.04, 1.9], "260 to 280": [0.8, 0.002, 0.0, 0.04, 0.6]}}, "dielectric_response": {"method": "Perturbation theory in r²SCAN+rVV10 by our DFT code, on one shifted k-point, with the ions' part from the harmonic modes at Γ. One soft mode can dominate that part in a cell, so these are medians over cells 3, 4 and 5.", "known_error": "These weren't checked against measurements, and defect levels in a quenched cell's gap can inflate them. In 99 chalcogenide cells the electronic constant was a median 6% above that of a method in VASP, and the static one 9%. In cells 3, 4 and 5, the program warned that the k-points may be too few for this response.", "electronic_dielectric_constant": 14.7, "static_dielectric_constant": 36.0, "mean_born_charges_e": {"As": 1.45, "Sb": 3.51, "Se": -2.05, "Te": -0.55}}, "run_times": ["r²SCAN+rVV10 relaxation, perturbation theory and Allen–Feldman sums in our DFT code, 3 runs (97 to 103 atoms): 1,143 to 12,643 s each on 16 vCPUs (AMD EPYC).", "r²SCAN+rVV10 relaxation, perturbation theory with a field and Allen–Feldman sums in our DFT code, 3 runs (97 to 103 atoms): 1,056 to 3,251 s each on 16 vCPUs (AMD EPYC)."]}